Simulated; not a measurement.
{"formula": "K2SO4", "space_group": "Pnma", "property": "orbital make-up of the electronic states", "method": {"name": "r²SCAN, with Löwdin's projections of the states", "program": "our DFT code", "known_error": "In our tests on 61 crystals, our DFT code and VASP agreed within 0.05 eV on a centre and 1 point on a share nine times in ten, but another choice of orbitals often changes a share by 10 to 60% of itself, and typically moves a centre by 0.1 eV, or by 0.3 for an early metal's d and 0.7 for a metal's p."}, "notes": ["Our DFT code projects the states on free atoms' orbitals, made orthogonal by Löwdin's method, and our own script averages over energy, so counts and shares are approximate.", "A shell's centre is the mean energy of the middle 80% of its filled states, over all its element's atoms, and its marks are the means around their 10% and 90% points. Its count includes its share of the bonds, so a formally empty shell has one too.", "What a shell has below the lowest energy that is counted, as in the 2s bands of N, O and F, is left out, so its count can be short.", "Energies are from the valence-band top, and states are counted down to −12 eV, or −17 for K 3p. A shell may have gaps between its marks, so its centre is a mean and needn't be a level. Weight in a distant band can pull a mark far out, and the centre too.", "The shares of the highest filled and the lowest empty state are means over any states that are degenerate with them. Those within 0.3 eV can differ, since a flatter band nearby can outweigh that state.", "The remaining notes are on the crystal's structure and ground state.", "The gap in r²SCAN is typically 20 to 30% too narrow, by our tests."], "caution": "Some of these results are doubtful; see the notes after them.", "structure": {"cell": {"a": 7.459, "b": 5.74, "c": 10.038}, "sites": [["K", "4c", 0.0115, 0.25, 0.2013], ["K", "4c", 0.3295, 0.25, 0.9105], ["S", "4c", 0.2672, 0.25, 0.58], ["O", "4c", 0.2013, 0.25, 0.4399], ["O", "4c", 0.4652, 0.25, 0.5834], ["O", "8d", 0.1976, 0.0388, 0.6482]], "relaxed_in": "r²SCAN", "starting_structure": "a measured one from the Crystallography Open Database"}, "values": {"filled_shells": {"K 3p": {"electrons_per_atom": 6.0, "centre_eV": -11.21, "lower_mark_eV": -11.5, "upper_mark_eV": -10.9}, "S 3p": {"electrons_per_atom": 1.2, "centre_eV": -5.69, "lower_mark_eV": -5.8, "upper_mark_eV": -4.5}, "O 2p": {"electrons_per_atom": 5.0, "centre_eV": -2.43, "lower_mark_eV": -6.1, "upper_mark_eV": -0.2}}, "shares_within_0.3_eV_of_the_valence_band_top_percent": {"O 2p": 99, "the rest": 1}, "shares_within_0.3_eV_of_the_conduction_band_bottom_percent": {"O 2p": 3, "the rest": 97}, "shares_of_the_highest_filled_state_percent": {"O 2p": 99, "the rest": 1}, "shares_of_the_lowest_empty_state_percent": {"O 2p": 1, "the rest": 98}}, "ground_state": {"method": "r²SCAN", "program": "our DFT code", "energy_above_hull_meV_per_atom": 0, "magnetic_order": "none"}, "notes_on_the_results": {"notes": ["The highest energy at which K 3p holds most of the states is −10.83 eV, and the next band begins 2.30 eV above that.", "The rest of the states lies in shells that aren't named, such as most elements' outer s, or in no orbital, as between the atoms. At the conduction-band bottom it is so large that the named shells are a poor description. Most metals' empty p shells aren't projected on, so their neighbours' counts and shares take in part of that weight.", "The remaining notes are on the crystal's structure and ground state.", "Learned potentials relaxed some other structures of this formula and put them higher, and DFT didn't calculate them, so one may still be lower."]}, "run_times": {"this_property": ["Our DFT code, r²SCAN single point with density of states (28 atoms, 60 k-points, 480-point k-mesh for the density of states): 45 s on 16 vCPUs (AMD EPYC)."]}}